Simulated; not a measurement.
{"property": "binding energies and charge levels of a defect pair", "host": "β-Ga₂O₃", "formula": "Ga2O3", "space_group": "C2/m", "defect": "Al on a site of Ga next to Fe on a site of Ga", "symbol": "Al_Ga–Fe_Ga", "method": "The defects' values and the gaps are calculated by DFT, and not measured. The main ones are the hybrid HSE06's, with PBE0's and r²SCAN's beside them where those were obtained. The program is the DFT code, a plane-wave PAW code, at 420 eV, with one mean-value k-point in each supercell. In every functional the cell is held at r²SCAN's lattice, and the host's sites and the distances between them are r²SCAN's. At each charge r²SCAN relaxed many starts in the small cell (sites, bonds made or broken, spins and random moves), and the best of those in the main cell. HSE06 then relaxed the best few at the charges that might be stable, with further starts where a carrier might settle on one atom. PBE0, whose gap is wider, relaxed HSE06's lowest states again. Charged cells have Kumagai and Oba's correction (Phys. Rev. B 89, 195205), by our own code, with the static permittivity. Band edges are the perfect crystal's in the same functional, a hybrid's from a coarse mesh plus r²SCAN's change to a fine one, and they aren't shifted to the measured gap. As a check of the size, r²SCAN's lowest structures were relaxed again in the large cell. There is no spin–orbit coupling, dispersion term or vibrational energy. Each run's spin is collinear and fixed. Open shells with no net spin were tried only on dangling bonds in a covalent crystal, or where some moments had turned over by themselves. Holes on separate anions were mostly tried only with parallel spins, so their net spin is undecided.", "known_error": "Against 60 measured levels of pairs, most of them in Si and none a deep one in an oxide, this method's HSE06 missed by 0.09 eV on average and by at most 0.42, so close levels or spins may be in the wrong order, and 14 of the 60 came out metastable or at or beyond a band's edge. Against 18 measured binding energies HSE06 missed by 0.21 eV on average and by at most 0.74, nearly always binding too strongly. Other functionals' values weren't checked against measurements. Levels in wide-gap oxides and nitrides are probably less sure, since they move with the share of exact exchange. The large cell moved about 95% of r²SCAN's levels and bindings by 0.09 eV or less, though it tends to move a layered host's further. Searching 61 defects again, with three times the random moves, found a lower state in HSE06 for 5 of them, by 0.2 to 0.5 eV, and at 7 of 183 stable charges.", "definitions": "The two parts are nearest neighbours of their kinds of site, and an interstitial lies beside its partner or on an atom beside it. A binding energy is the separate parts' energy less the pair's, so it's positive where they attract. At a fixed charge the parts share it in the cheapest way that their counted states allow, which may leave a hole (h⁺) or an electron (e⁻) to the crystal. At a given Fermi level each has its own stable charge, and electrons come and go at that level. A neutral defect is the lowest of its neutral state and its charged ones with their carriers given to the crystal, at the band's edge or self-trapped. Each charge has the lowest sites, shape and spin that were found for it, so a level may join states on unlike sites. Levels are thermodynamic. Stable charges, structures and unlabelled values are HSE06's. A level at or just beyond an edge is of a localised state, and may lie inside the real gap, above all where HSE06's is too narrow. Another functional's values are for the same charges, from its own valence band, and may lie outside its own gap. They're left out where no such state was obtained in it, or its lowest isn't counted. A state isn't counted if a carrier has over 30% of its weight spread on the far half of the atoms, so shallow, hydrogen-like levels are missing, and such a donor or acceptor shows as charged across the gap. Nor is one in which the host breaks down at an extreme charge, by joining its anions with more holes than the parts bring or by further atoms leaving their sites, though most that have a milder charge's shape do count, as do most pairs with v_O at +2. Such states weren't searched in full. A state's energy is its cell's less the perfect cell's, with its electrons exchanged at the valence band's top and no reservoir for its atoms. Its nearest atoms are in Å from its middle. An atom's moment is the spin in its share of the cell, which can be a neighbour's dangling bond's. A small v is a vacancy.", "notes_with_values_in_HSE06_unless_they_name_another_method": ["Some of these results are doubtful; see the notes after them."], "band_gap_eV": {"HSE06": 4.18, "PBE0": 4.9, "r2SCAN": 3.03}, "binding_energies": {"at_fixed_charge": [{"reaction": "Al_Ga(0) + Fe_Ga(+1) → Al_Ga–Fe_Ga(+1)", "binding_eV": {"HSE06": 0.01, "PBE0": 0.01, "r2SCAN": -0.01, "r2SCAN_in_the_large_cell": -0.01}}, {"reaction": "Al_Ga(0) + Fe_Ga(0) → Al_Ga–Fe_Ga(0)", "binding_eV": {"HSE06": 0.02, "PBE0": 0.02, "r2SCAN": 0.02, "r2SCAN_in_the_large_cell": 0.02}}, {"reaction": "Al_Ga(0) + Fe_Ga(-1) → Al_Ga–Fe_Ga(-1)", "binding_eV": {"HSE06": 0.04, "PBE0": 0.04, "r2SCAN": 0.03}}], "by_fermi_level_in_HSE06": [{"fermi_level": "the host's own trapped hole's", "reaction": "Al_Ga(0) + Fe_Ga(+1) → Al_Ga–Fe_Ga(+1)", "binding_eV": {"HSE06": 0.01}}, {"fermi_level": "mid-gap", "reaction": "Al_Ga(0) + Fe_Ga(0) → Al_Ga–Fe_Ga(0)", "binding_eV": {"HSE06": 0.02}}, {"fermi_level": "the conduction band's bottom", "reaction": "Al_Ga(0) + Fe_Ga(-1) → Al_Ga–Fe_Ga(-1)", "binding_eV": {"HSE06": 0.04}}], "between_neutral_defects_in_HSE06": {"binding_eV": {"HSE06": 0.02}, "with_their_carriers_in_the_crystal": []}}, "stable_charges_in_HSE06": [1, 0, -1], "charge_transition_levels": [{"transition": "(+1/0)", "above_valence_band_eV": {"HSE06": 0.63, "PBE0": 1.01, "r2SCAN": 0.56, "r2SCAN_in_the_large_cell": 0.55}, "below_conduction_band_in_HSE06_eV": 3.55}, {"transition": "(0/-1)", "above_valence_band_eV": {"HSE06": 3.77, "PBE0": 4.15, "r2SCAN": 3.18}, "below_conduction_band_in_HSE06_eV": 0.41}], "parts_alone": {"Al_Ga": {"stable_charges_in_HSE06": [0], "charge_transition_levels": []}, "Fe_Ga": {"stable_charges_in_HSE06": [1, 0, -1], "charge_transition_levels": [{"transition": "(+1/0)", "above_valence_band_eV": {"HSE06": 0.64, "PBE0": 1.02, "r2SCAN": 0.58, "r2SCAN_in_the_large_cell": 0.58}, "below_conduction_band_in_HSE06_eV": 3.54}, {"transition": "(0/-1)", "above_valence_band_eV": {"HSE06": 3.79, "PBE0": 4.17, "r2SCAN": 3.19, "r2SCAN_in_the_large_cell": 3.18}, "below_conduction_band_in_HSE06_eV": 0.39}]}}, "states": [{"method": "HSE06", "charge": 1, "stable_for_fermi_levels_eV": [0.0, 0.63], "net_spin_μB": 4, "structure": "One Al lies on a 6-fold site of Ga, with 6 O at 1.87 to 1.99 Å. One Fe lies on a 6-fold site of Ga, with 6 O at 1.85 to 2.17 Å. Those two atoms are 3.07 Å apart. Its largest moments, in μB, are 3.62 on Fe and 0.18 on O.", "energy_eV": {"HSE06": 2547.048}, "of_which_Kumagai_Oba_correction_eV": 0.121, "nearest_atoms": ["Al -0.01 1.53 0.05", "Fe 0.01 -1.53 -0.05", "O 0.28 -0.05 -1.12", "O -1.82 -1.53 -0.36", "O -1.84 1.50 -0.34", "O 0.32 2.94 -1.15", "O 1.80 -1.51 0.55", "O 1.84 1.49 0.62", "O -0.17 2.98 1.36", "O 0.35 -3.07 -1.23", "O -0.17 0.09 1.39", "O -0.16 -2.95 1.32"], "next_state_found": {"method": "HSE06", "higher_by_eV": {"HSE06": 0.05}, "net_spin_μB": 2, "structure": "One Al lies on a 6-fold site of Ga, with 6 O at 1.87 to 2.02 Å. One Fe lies on a 6-fold site of Ga, with 6 O at 1.84 to 1.98 Å. Those two atoms are 3.02 Å apart. Its largest moments, in μB, are 2.00 on Fe."}}, {"method": "HSE06", "charge": 0, "stable_for_fermi_levels_eV": [0.63, 3.77], "net_spin_μB": 5, "structure": "One Al lies on a 6-fold site of Ga, with 6 O at 1.89 to 2.00 Å. One Fe lies on a 6-fold site of Ga, with 6 O at 1.95 to 2.14 Å. Those two atoms are 3.03 Å apart. Its largest moments, in μB, are 4.30 on Fe, 0.14 on O, 0.14 on O and 0.11 on O.", "energy_eV": {"HSE06": 2547.681}, "of_which_Kumagai_Oba_correction_eV": 0, "nearest_atoms": ["Al 0.00 1.51 0.03", "Fe 0.00 -1.51 -0.03", "O 0.32 2.97 -1.12", "O -1.86 1.50 -0.31", "O 0.32 0.07 -1.14", "O 1.85 1.51 0.66", "O -1.93 -1.53 -0.33", "O 0.35 -3.06 -1.17", "O -0.16 0.06 1.40", "O -0.17 2.98 1.39", "O 1.91 -1.52 0.70", "O -0.15 -3.07 1.42"], "next_state_found": {"method": "HSE06", "higher_by_eV": {"HSE06": 0.12}, "net_spin_μB": 5, "structure": "One Fe lies on a 6-fold site of Ga, with 6 O at 1.95 to 2.12 Å. One Al lies on a 4-fold site of Ga, with 4 O at 1.76 to 1.80 Å. Those two atoms are 3.32 Å apart. Its largest moments, in μB, are 4.30 on Fe, 0.14 on O, 0.14 on O and 0.11 on O."}}, {"method": "HSE06", "charge": -1, "stable_for_fermi_levels_eV": [3.77, 4.18], "net_spin_μB": 4, "structure": "One Al lies on a 6-fold site of Ga, with 6 O at 1.83 to 2.04 Å. One Fe lies on a 6-fold site of Ga, with 6 O at 2.00 to 2.24 Å. Those two atoms are 3.02 Å apart. Its largest moments, in μB, are 3.68 on Fe.", "energy_eV": {"HSE06": 2551.451}, "of_which_Kumagai_Oba_correction_eV": 0.176, "nearest_atoms": ["Al 0.00 -1.51 0.03", "Fe 0.00 1.51 -0.03", "O 0.39 -0.18 -1.17", "O 0.31 -3.00 -1.12", "O -1.87 -1.51 -0.31", "O -0.16 -0.17 1.43", "O 1.86 -1.55 0.67", "O -1.98 1.54 -0.35", "O -0.17 -3.01 1.39", "O 0.42 3.17 -1.20", "O 1.94 1.53 0.75", "O -0.15 3.18 1.45"], "next_state_found": {"method": "HSE06", "higher_by_eV": {"HSE06": 0.12}, "net_spin_μB": 4, "structure": "One Al lies on a 4-fold site of Ga, with 4 O at 1.74 to 1.81 Å. One Fe lies on a 6-fold site of Ga, with 6 O at 2.02 to 2.22 Å. Those two atoms are 3.32 Å apart. Its largest moments, in μB, are 3.68 on Fe."}}], "search": {"charges_tried": [-2, -1, 0, 1, 2, 3], "r2SCAN_relaxations_in_the_small_cell": 341, "r2SCAN_relaxations_in_the_main_cell": 31, "HSE06_relaxations": 23}, "host_crystal": {"lattice": "relaxed in r²SCAN", "primitive_cell_Å": ["0.0000 3.0389 0.0000", "-1.3883 0.0000 5.6397", "6.1273 -1.5195 0.0024"], "atoms_Å": ["Ga 0.7000 0.0000 1.6630", "Ga 4.0390 1.5195 3.9792", "Ga 3.9246 0.0000 1.0480", "Ga 0.8144 1.5195 4.5941", "O 1.1667 0.0000 3.4363", "O 3.5723 1.5195 2.2059", "O 2.0360 0.0000 0.3591", "O 2.7030 1.5195 5.2830", "O 5.0319 0.0000 4.2674", "O -0.2929 1.5195 1.3748"], "static_permittivity_in_r2SCAN_xx_yy_zz": [10.2, 10.4, 12.2], "supercells": {"small": {"atoms": 80, "nearest_image_Å": 9.5}, "main": {"atoms": 170, "nearest_image_Å": 12.6, "matrix": [[-2, -2, -1], [-4, 1, 0], [1, -1, -2]], "k_point": [0.23, -0.188, -0.083]}, "large": {"atoms": 340, "nearest_image_Å": 16.3}}}, "notes_on_the_results": {"notes_with_values_in_HSE06_unless_they_name_another_method": ["Al_Ga–Fe_Ga(+1) has another spin within 0.1 eV, so its spin is undecided.", "Fe_Ga(+1) has another spin within 0.1 eV, so its spin is undecided.", "In HSE06 the host traps a hole by itself, 0.24 eV from the band's edge, so a further one that a defect holds no more than 0.05 eV deeper isn't counted."]}, "run_times": ["search of many r²SCAN relaxations, four at a time, in the small cell, 8 runs (80 atoms): 776 to 2,832 s each on 16 vCPUs (AMD EPYC, Intel Xeon).", "r²SCAN relaxation, in the main cell, 32 runs: 52 to 417 s each on 8 vCPUs (AMD EPYC, Intel Xeon).", "HSE06 band edges, in the primitive cell (10 atoms): 16 s on 32 vCPUs (AMD EPYC).", "r²SCAN band edges, in the primitive cell, 2 runs (10 atoms): 4 to 44 s each on 32 vCPUs (AMD EPYC).", "HSE06 relaxation, in the main cell, 24 runs: 7 to 21 s each on one H100.", "r²SCAN relaxation, in the large cell: 58 s on 32 vCPUs (AMD EPYC).", "r²SCAN relaxation, in the large cell, 4 runs: 9 to 11 s each on one H100.", "PBE0 relaxation, in the main cell, 5 runs: 7 to 13 s each on one H100.", "PBE0 band edges, in the primitive cell (10 atoms): 13 s on 32 vCPUs (AMD EPYC)."]}